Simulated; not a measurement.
{"capacitor": "A film of wurtzite Al₀.₇₅Y₀.₂₅N (0001), 8 cation planes thick, at the polar bulk's lattice, between Hf-ended HfN(111) electrodes", "model": "It's a periodic stack at 0 K, which starts as one domain with abrupt, coherent interfaces, though the search may move their outermost anions. One slab of the electrode joins the film's top to the next image's bottom, which shorts the capacitor. The cell's area is 37.3 Å², each plane has 4 of the film's cations, and the electrodes are strained onto it. The alloy is one ordered arrangement, with the same composition in every layer, and its rarer cations in zigzag chains of neighbours across the film, so its gap can differ from a random alloy's. Unless a change is named, the film starts stoichiometric, in whole bilayers. Polarisation is counted from the flat, layered form's, so it points to the metal-polar face.", "method": "Plane-wave PAW DFT in VASP 6.6.1 at 520 eV, with 4 irreducible k-points, Gaussian smearing of 0.15 eV and no spin. For each face the learned potential PET-MAD proposed structures, from a basin-hopping search of the registry and the outermost atoms' places, at one orientation of the electrode. Where it found several low ones, they were ranked by three DFT steps each, in a film of 6 cation planes whose middle was held as in the bulk. The whole stack's atoms and its third cell vector were then relaxed in r²SCAN+rVV10, with PET-MAD proposing the steps. Every other method is a single point on that structure. A barrier is the distance from the Fermi level to the film's band edge, extrapolated to its outermost cations along the straight line of the electrostatic potential at its middle's atoms, whose slope is the field. In a polar (001) fluorite that line is fitted with a tail from each face, which falls to 31% a plane, so its field is the one that the middle would have without the faces' distortions. r²SCAN+rVV10's edges are those of a crystal that repeats the film's middle, on a Γ-centred mesh and without spin–orbit coupling. Each other method's edges are those, moved by its difference from r²SCAN+rVV10 in the bulk. r²SCAN+rVV10, PBEsol, LDA and RPBE, whose gaps are too small, are each self-consistent in the whole stack, as is TASK, whose gap is wider. The values with HSE06's edges keep r²SCAN+rVV10's potential and Fermi level in the stack. The polarisation is the Berry phase of the crystal that repeats the middle, and the displacement field adds the electrons' response to the film's field, by PBEsol's optical permittivity. A layer's offset is null where it lacks a fifth or more of the bulk's anions. A contact is a pair within 1.2 times the sum of its covalent radii, and isn't a bond where anions lie between two metals.", "known_errors": "These ideal interfaces miss our marks against measured ones, which are rough, oxidised and full of defects. Our 52 barriers with HSE06's edges are a mean of 0.6 eV (28%) off, counting three that we couldn't calculate as wholly wrong, and their changes between electrodes 0.47 eV (94%), with 71% of signs right. In GaN the Fermi level always came out too near the valence band, by up to 1.2 eV. In our own tests, HSE06 in the whole stack differed from its edges alone by a mean of 0.15 eV, and by up to 0.7 (25%). An electrode twice as thick moved two stacks' barriers by up to 0.07 eV (3%), and Quantum ESPRESSO matched VASP's PBEsol barriers to a mean of 0.01 eV (under 1%). The barriers' changes on switching also miss our mark. Eight are a mean of 0.7 eV (130%) from measured ones, which is worse than guessing no change. SrRuO₃'s screening length on BaTiO₃ is 2.1 and 3.4 times two measured ones. An electrode twice as thick moved two stacks' changes by 0.05 eV (14 and 10%). Faces of nearly the same energy can have very different barriers, and the search can miss a lower one. Between HfO₂, Hf₀.₅Zr₀.₅O₂ and ZrO₂ on one electrode, beyond the usual shift between those films, 30% of the barriers differed by over 0.25 eV (14% of their mean), and the worst by 2.5 eV, which can reverse the change on switching. So such a difference may come from the face that was found, and not from the film or electrode.", "the_film's_bulk": {"lattice": "stress-free", "atoms_in_its_cell": 16, "that_cell's_r²SCAN+rVV10_edges_A": [6.498, 6.688, 5.12], "angles_deg": [90.0, 90.0, 121.0], "gaps_eV": {"r²SCAN+rVV10": 3.31, "PBEsol": 2.75, "LDA": 2.81, "RPBE": 2.88, "TASK": 4.33, "HSE06": 4.06}, "the_polar_phase's_r²SCAN+rVV10_polarisation_across_the_film_uC_per_cm2": 114.9, "its_PBEsol_optical_permittivity": 5.39}, "the_electrodes": {"crystal": "rock-salt HfN", "face": "Hf-ended HfN(111)", "r²SCAN+rVV10_bulk_a_b_c_A": [4.513, 4.513, 4.513], "principal_strains_to_fit_the_film_percent": [4.8, 0.8], "atomic_planes": 7, "atoms_in_its_first_plane": {"Hf": 4}}, "on_switching": {"about": "The downward state is the upward one inverted. Each polarity has its own lowest interfaces, so these include any change in their bonding or registry, which a real electrode may not follow. The effective screening length is ε₀ times the barrier's change over the displacement field's, and is negative where that bonding outweighs the imperfect screening.", "either_electrode": {"electron_barrier_with_the_polarisation_pointing_away_less_towards_it_eV": {"the_methods_agree_in_sign": "yes"}}}, "polarised_upwards": {"outcome": "It stays polar, with 101% of the bulk's polarisation across its middle.", "between_the_outermost_cation_planes_A": 17.98, "barriers_at_the_bottom_and_top_eV": {"HSE06's edges on r²SCAN+rVV10's line-up": {"for_electrons": [0.71, 1.21], "for_holes": [3.33, 2.83]}, "r²SCAN+rVV10": {"for_electrons": [0.62, 1.12], "for_holes": [2.68, 2.18]}, "PBEsol": {"for_electrons": [0.36, 0.83], "for_holes": [2.38, 1.91]}, "LDA": {"for_electrons": [0.41, 0.89], "for_holes": [2.39, 1.9]}, "RPBE": {"for_electrons": [0.42, 0.91], "for_holes": [2.44, 1.95]}, "TASK": {"for_electrons": [1.24, 1.76], "for_holes": [3.07, 2.55]}, "PBEsol_on_a_finer_k-mesh": {"for_electrons": [0.36, 0.84], "for_holes": [2.37, 1.89]}}, "r²SCAN+rVV10_in_the_middle": {"upward_polarisation_of_its_structure_at_no_field_uC_per_cm2": 116.1, "upward_displacement_field_uC_per_cm2": 117.5, "strain_across_the_film_percent": 0.0}, "r²SCAN+rVV10_cation_planes_from_the_bottom": {"height_A": [0.0, 2.59, 5.15, 7.71, 10.27, 12.83, 15.43, 17.98], "cations'_offset_above_their_layer's_anions_A": [0.57, 0.59, 0.58, 0.58, 0.58, 0.58, 0.59, 0.57], "that_offset_in_the_bulk_A": [0.57, 0.57, 0.57, 0.57, 0.57, 0.57, 0.57, 0.57], "states_at_the_Fermi_level_per_eV_and_cation": [0.053, 0.0037, 0.00069, 8.2e-05, 0.0001, 0.00093, 0.0083, 0.062], "cations'_mean_Bader_charge_e": [2.26, 2.27, 2.28, 2.28, 2.28, 2.28, 2.28, 1.55]}, "r²SCAN+rVV10_interfaces": {"bottom": {"outermost_cations_to_the_electrode's_first_plane_A": 2.66, "that_plane's_buckling_A": 0.07, "outermost_non-metals'_heights_beyond_those_cations_A": {"N": [0.46, 0.55, 0.64, 0.65]}, "contacts_from_the_film_to_the_electrode": [{"pair": "N–Hf", "per_nm2": 10.7, "shortest_and_mean_A": [2.07, 2.1]}, {"pair": "Al–Hf", "per_nm2": 24.2, "shortest_and_mean_A": [3.17, 3.25]}, {"pair": "Y–Hf", "per_nm2": 8.1, "shortest_and_mean_A": [3.3, 3.33]}], "Bader_charge_of_the_electrode's_nearer_half_e_per_nm2": 4.5, "outermost_non-metals'_mean_Bader_charges_e": {"N": -2.16}, "search": "PET-MAD relaxed 192 structures, and DFT tried 3. In J/m² over the chosen one they had 0.00, 0.04, 0.35 in r²SCAN+rVV10, roughly, and 0.00, 0.04, 0.22 on PET-MAD."}, "top": {"outermost_cations_to_the_electrode's_first_plane_A": 2.47, "that_plane's_buckling_A": 0.2, "outermost_non-metals'_heights_beyond_those_cations_A": {"N": [-0.79, -0.79, -0.65, -0.06]}, "contacts_from_the_film_to_the_electrode": [{"pair": "N–Hf", "per_nm2": 2.7, "shortest_and_mean_A": [2.41, 2.41]}, {"pair": "Al–Hf", "per_nm2": 24.2, "shortest_and_mean_A": [2.95, 3.06]}, {"pair": "Y–Hf", "per_nm2": 8.1, "shortest_and_mean_A": [3.29, 3.31]}], "Bader_charge_of_the_electrode's_nearer_half_e_per_nm2": 2.42, "outermost_non-metals'_mean_Bader_charges_e": {"N": -2.29}, "search": "PET-MAD relaxed 192 structures, and DFT tried 4. In J/m² over the chosen one they had 0.13, 0.08, 0.00, 0.29 in r²SCAN+rVV10, roughly, and -0.18, -0.01, 0.00, 0.05 on PET-MAD."}}, "r²SCAN+rVV10_structure": {"formula": "Y8N44Al24Hf16", "cell_A": [[6.498, 0.0, 0.0], [-3.441, 5.734, 0.0], [0.189, -3.781, 30.8]], "only_these_atoms_are_printed": "those from 0.7 Å inside the outermost cations' planes to 3.7 Å outside", "atoms_x_y_z_A": "Hf 3.12 3.89 -2.70; Hf 4.87 0.91 -2.69; Hf 1.60 0.92 -2.63; Hf -0.08 3.89 -2.63; N 3.17 3.59 -0.65; N 4.69 1.11 -0.64; N -0.13 3.80 -0.55; N 1.69 1.03 -0.46; Al 3.25 0.02 -0.07; Al 1.54 2.86 -0.03; Al 4.76 2.85 0.02; Y 2.94 5.66 0.08; N -1.63 2.92 17.33; Y 1.85 1.11 17.78; N 3.05 5.73 17.93; Al 0.04 3.92 17.94; Al 4.91 1.03 18.11; Al 3.22 3.84 18.11; Hf 0.07 0.04 20.33; Hf -1.63 2.92 20.43; Hf 1.60 2.94 20.54; Hf 3.35 0.02 20.54"}}, "run_times": ["r²SCAN+rVV10 relaxation of the film's bulk crystal in VASP (16 atoms): 2,706 s on 32 vCPUs (AMD EPYC).", "r²SCAN+rVV10, PBEsol, LDA, RPBE, TASK band edges of the film's bulk crystal in VASP (16 atoms): 97 s on 32 vCPUs (AMD EPYC).", "HSE06 band edges of the film's bulk crystal in VASP (16 atoms): 1,604 s on 32 vCPUs (AMD EPYC).", "r²SCAN+rVV10 Berry phases and PBEsol optical permittivity of the film's bulk crystal in VASP (16 atoms): 732 s on 32 vCPUs (AMD EPYC).", "r²SCAN+rVV10 relaxation of an electrode's bulk crystal in VASP (8 atoms): 1,082 s on 16 vCPUs (AMD EPYC).", "search for an interface's structure with the learned potential PET-MAD, 2 runs (60 atoms): 268 to 304 s each on 32 vCPUs (AMD EPYC).", "first relaxation of a capacitor with the learned potential PET-MAD, 7 runs (76 to 92 atoms): 13 to 27 s each on 8 vCPUs (AMD EPYC).", "r²SCAN+rVV10 relaxation of a capacitor in VASP, with steps from PET-MAD, 7 runs (76 to 92 atoms): 610 to 1,586 s each on 32 vCPUs (AMD EPYC, Intel Xeon).", "r²SCAN+rVV10 single point of a capacitor in VASP, with Bader charges by critic2 (92 atoms): 464 s on 32 vCPUs (AMD EPYC).", "PBEsol, LDA, RPBE single points of a capacitor in VASP (92 atoms): 341 s on 32 vCPUs (AMD EPYC).", "PBEsol single point of a capacitor in VASP (92 atoms): 288 s on 32 vCPUs (AMD EPYC).", "r²SCAN+rVV10 single point of a capacitor with spin in VASP (92 atoms): 1,598 s on 32 vCPUs (AMD EPYC).", "TASK single point of a capacitor in VASP (92 atoms): 418 s on 32 vCPUs (AMD EPYC).", "r²SCAN+rVV10 band edges and Berry phase of a crystal that repeats the film's middle in VASP (16 atoms): 112 s on 32 vCPUs (AMD EPYC)."]}